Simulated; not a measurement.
{"formula": "CdGaSbS", "space_group": "R3m", "property": "Seebeck coefficient against doping and temperature", "of": {"carriers": "electrons"}, "method": {"name": "Boltzmann equation at a constant relaxation time, on HSE06's bands with spin–orbit coupling, as our own script fitted them to its levels and r²SCAN's", "program": "The DFT code and BoltzTraP2 26.3.1", "known_error": "In our tests on 16 doped crystals with gaps under 1 eV in r²SCAN, it missed 66 measured coefficients by 20 μV/K in the median, and nine in ten by under 70."}, "notes": ["BoltzTraP2 interpolated the bands from 172 k-points that symmetry leaves distinct, and misses further points near the edges by about 1 meV.", "Each mass is that of one parabolic band with as many electrons and the same conductivity or Seebeck coefficient. Those are of the electrons alone, and count the undoped crystal's own among them.", "The values without an axis are for grains of all orientations side by side.", "While one sign of carrier conducts, the coefficient depends on how the relaxation time changes with energy, and not on its length. The second set of values has scattering in proportion to the density of states, which in doped crystals missed measurements by more, nearly always falling short, and sometimes had the wrong sign.", "The highest power factor is sought among the dopings of 10¹⁷ to 10²¹ per cm³ that give the coefficient the carriers' own sign, and leave the Fermi level within 0.5 eV of the gap.", "Doping only moves the Fermi level in the static crystal's bands, which is crude at 10²¹ per cm³. Phonon drag and polarons are left out, and whether the crystal can be so doped or so heated isn't calculated.", "The remaining notes are on the crystal's structure and ground state.", "Without spin–orbit coupling, a narrow gap in r²SCAN+rVV10 of a compound of Sb, Te, Hg or Tl can be too wide as well as too narrow.", "With spin–orbit coupling a gap in r²SCAN+rVV10 is usually too narrow, so it needn't be nearer the real one than the gap without."], "caution": "Some of these results are doubtful; see the notes after them.", "structure": {"cell": {"a": 4.239, "c": 20.65}, "sites": [["Cd", "3a", 0, 0, 0], ["Ga", "3a", 0, 0, 0.489], ["Sb", "3a", 0, 0, 0.8655], ["S", "3a", 0, 0, 0.3762]], "relaxed_in": "r²SCAN+rVV10", "starting_structure": "a calculated one, made by putting other elements into a structure from the Materials Project or the Crystallography Open Database and relaxing it with the learned potential PET-OMat"}, "values": {"net_doping_per_cm3": [1e+18, 1e+19, 1e+20, 1e+21], "seebeck_coefficient_microvolt_per_K": {"300 K": [-239, -89, -27, null], "600 K": [-336, -160, -54, null], "900 K": [-370, -212, -83, null]}, "seebeck_coefficient_with_scattering_by_density_of_states_microvolt_per_K": {"300 K": [-182, -48, -7, null], "600 K": [-270, -100, -16, null], "900 K": [-317, -144, -27, null]}, "seebeck_coefficient_by_axis_microvolt_per_K": {"a": {"300 K": [-236, -87, -29, null], "600 K": [-333, -158, -57, null], "900 K": [-351, -212, -88, null]}, "c": {"300 K": [-243, -92, -26, null], "600 K": [-340, -162, -51, null], "900 K": [-395, -212, -76, null]}}, "conductivity_over_relaxation_time_1e18_per_ohm_m_s": {"300 K": [0.19, 1.7, 11, null], "600 K": [0.17, 1.6, 11, null], "900 K": [0.16, 1.4, 11, null]}, "conductivity_over_relaxation_time_by_axis_1e18_per_ohm_m_s": {"a": {"300 K": [0.17, 1.4, 9.6, null], "600 K": [0.15, 1.3, 9.5, null], "900 K": [0.14, 1.2, 9.3, null]}, "c": {"300 K": [0.24, 2.2, 15, null], "600 K": [0.21, 2.0, 14, null], "900 K": [0.2, 1.9, 14, null]}}, "undoped_seebeck_coefficient_microvolt_per_K": {"600 K": -93, "900 K": -89}, "undoped_seebeck_coefficient_with_scattering_by_density_of_states_microvolt_per_K": {"600 K": -431, "900 K": -322}, "undoped_seebeck_coefficient_by_axis_microvolt_per_K": {"a": {"600 K": 112, "900 K": 68}, "c": {"600 K": -674, "900 K": -501}}, "undoped_conductivity_over_relaxation_time_1e18_per_ohm_m_s": {"600 K": 0.0029, "900 K": 0.048}, "undoped_conductivity_over_relaxation_time_by_axis_1e18_per_ohm_m_s": {"a": {"600 K": 0.0032, "900 K": 0.053}, "c": {"600 K": 0.0023, "900 K": 0.04}}, "undoped_carriers_of_each_sign_per_cm3": {"600 K": 1e+16, "900 K": 2e+17}, "fermi_level_above_the_conduction_band_bottom_eV": {"300 K": [0.0, 0.11, 0.41, null], "600 K": [-0.07, 0.08, 0.4, null], "900 K": [-0.16, 0.04, 0.38, null]}, "conductivity_mass_in_electron_masses": {"300 K": [0.15, 0.17, 0.25, null], "600 K": [0.17, 0.18, 0.25, null], "900 K": [0.19, 0.2, 0.26, null]}, "seebeck_mass_in_electron_masses": {"300 K": [0.13, 0.15, 0.2, null], "600 K": [0.15, 0.15, 0.2, null], "900 K": [0.16, 0.17, 0.21, null]}, "highest_power_factor_over_relaxation_time_1e10_W_per_m_K2_s": {"300 K": 1.4, "600 K": 4.1, "900 K": 7.6}, "doping_at_that_power_factor_per_cm3": {"300 K": 5e+18, "600 K": 2e+19, "900 K": 4e+19}, "seebeck_coefficient_at_that_power_factor_microvolt_per_K": {"300 K": -130, "600 K": -127, "900 K": -122}, "gap_of_these_bands_eV": 0.68}, "ground_state": {"method": "r²SCAN+rVV10", "program": "dft", "energy_above_hull_meV_per_atom": 14, "magnetic_order": "none"}, "notes_on_the_results": {"notes": ["The bands are r²SCAN's, corrected by a fit to HSE06's own levels at 58 k-points. Near the edges the fit misses a point that is left out of it by about 1 meV, on average.", "The bands have a gap of 0.68 eV, against a gap of 0.36 eV in r²SCAN with spin–orbit coupling.", "Within 0.3 eV of their bottom, the conduction bands have minima at Γ (one valley).", "The undoped crystal's own electrons and holes change the coefficient by 10 μV/K or more up to 10¹⁸ per cm³ at 900 K, and the second set's often at heavier doping and lower temperature too. Those values hang on the gap, and on giving electrons and holes the same relaxation time.", "The undoped values hang on the gap, and the coefficient above all on the assumption that electrons and holes have the same relaxation time. At 600 K they hold only for a perfect crystal, since a real one's defects can outnumber so few carriers. At 300 K the gap is too wide for the sums to give them.", "A null Seebeck coefficient at one doping is where the Fermi level would lie over 0.5 eV beyond the gap, which wasn't calculated."]}, "run_times": {"this_property": ["r²SCAN single point, 2 runs (4 atoms): 6 s (108 k-points) and 8 s (392 k-points) on 4 vCPUs (AMD EPYC).", "r²SCAN single point with band energies, 3 runs (4 atoms, 242 k-points): from 6 s (bands at 12 k-points) to 13 s (bands at 150 k-points) on 4 vCPUs (AMD EPYC), summing to 27 s.", "r²SCAN+SOC single point with band energies, 6 runs (4 atoms, 196 k-points): from 13 s (bands at 6 k-points) to 32 s (bands at 48 k-points) on 4 vCPUs (AMD EPYC), summing to 2.3 min.", "Gaussian-process model of a hybrid's correction to the bands, 3 runs: 1 s each on 4 vCPUs (Intel Xeon), summing to 3 s.", "HSE06+SOC single point with band energies, 2 runs (4 atoms, 64 k-points, light settings): 70 s (bands at 28 k-points) and 1.9 min (bands at 20 k-points) on 16 vCPUs (AMD EPYC).", "BoltzTraP2, band interpolation and Boltzmann transport (4 atoms, 8 bands, 172 irreducible k-points): 15 s on 4 vCPUs (Intel Xeon).", "BoltzTraP2, band interpolation and search for valleys (4 atoms, 8 bands, 172 irreducible k-points): 14 s on 4 vCPUs (Intel Xeon).", "Together these used 64 vCPU-minutes."]}}